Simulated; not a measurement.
{"formula": "Nb4GaC2P", "space_group": "P-6m2", "property": "vacancy", "of": {"defect": "Nb vacancy", "site": ["Nb", "2g", 0, 0, 0.3598], "charge": 0}, "method": {"name": "r²SCAN supercell, relaxed in a fixed cell", "program": "dft", "known_error": "In 25 pure metals the vacancy's energy was 0.3 eV from the measured one on average and up to 1.1 eV off; no alloy or metallic compound was checked, and of magnetic compounds only two oxides, whose O vacancies were 0.3 and 0.9 eV too high."}, "notes": ["It is in a supercell of 72 atoms that repeats every 9.7 Å.", "In the compound the chemical potential of Nb is at most its element's, and wherever it is lower, the vacancy costs less by as much.", "An element's sites are numbered in the order in which the structure lists them."], "values": {"formation_energy_with_its_atom_put_in_its_element_eV": 3.45, "the_same_with_no_atom_moved_eV": 3.81, "element_as": "bcc Nb (space group Im-3m)", "change_of_net_moment_muB": 0.0}, "structure": {"cell": {"a": 3.24, "c": 12.399}, "sites": [["Nb", "2g", 0, 0, 0.3598], ["Nb", "2h", "1/3", "2/3", 0.1702], ["Ga", "1a", 0, 0, 0], ["C", "2i", "2/3", "1/3", 0.261], ["P", "1d", "1/3", "2/3", 0.5]], "relaxed_in": "r²SCAN", "starting_structure": "a calculated one from the Open Quantum Materials Database"}, "ground_state": {"method": "r²SCAN", "program": "dft", "energy_above_hull_meV_per_atom": 15, "magnetic_order": "none"}, "notes_on_the_results": {"notes": ["Of the sites that DFT relaxed, the cheapest is Nb1. The energy with no atom moved is rough, since it adds the gain by relaxing as found on the relaxation's coarser k-points.", "Relaxing moves the nearest atoms: 3 C by 0.01 Å outwards; 3 P by 0.05 Å inwards.", "The final run's finer k-points raised the vacancy's energy by 0.12 eV, which is included. A learned potential (PET-OMat) gave DFT its first guesses, and found no other low minimum by pushing the atoms around this vacancy. Also relaxed: Nb2, 0.03 eV higher (its largest move is Ga's 0.18 Å)."]}, "run_times": {"this_property": ["The learned potential PET-OMat, relaxations of a supercell with a vacancy (71 atoms, 2 defect positions): 31 s on 16 vCPUs (AMD EPYC).", "r²SCAN relaxation in a fixed cell, 3 runs (3×3×3 k-mesh): from 46 s (71 atoms, 6 steps) to 58 s (72 atoms, 5 steps) on 16 vCPUs (AMD EPYC), summing to 2.5 min.", "r²SCAN single point, 8 runs (71 atoms): from 24 s (3×3×3 k-mesh) to 2.0 min (3×3×3 k-mesh, spin-polarised) on 16 vCPUs, summing to 8.0 min.", "r²SCAN single point, 2 runs (8 atoms): 6 s (243 k-points) and 20 s (1,620 k-points) on 4 vCPUs.", "Together these used 3.0 vCPU-hours.", "Its runs, timed or not, include those on the perfect crystal, but not any shared ones behind its element's energy."]}}